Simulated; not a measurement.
{"formula": "C2H3AgN6O2", "space_group": "P2_1/c", "property": "one free layer's structure and bands, and the energy to peel it off the crystal", "method": {"name": "r²SCAN+rVV10, with HSE06 for the gap that is marked so", "program": "dft", "known_error": "In our tests its exfoliation energies lay within the wide scatter of measurements for three crystals and 35% under the one measurement for a fourth, the gaps of 11 monolayers were on average a fifth narrower than tunnelling spectra give on a substrate (which itself narrows them), and the ionisation energies of three dichalcogenides were within 0.15 eV of the usual values on a substrate, so that with the narrow gaps their affinities came out 0.4 to 0.6 eV too large, while wide-gap BN's ionisation energy was 1.5 eV too small. Those tests were all without HSE06."}, "notes": ["The layer's values leave out spin–orbit coupling.", "The shortest contact between the crystal's layers is H–H.", "The layer was relaxed with about 14 Å of vacuum between its images, keeping its symmetry, and wasn't tested for distortions or unstable vibrations. Its cell is converged to about 0.3% by its stress, with any steps made between relaxations in fixed cells.", "The space group and the ground state are the bulk crystal's, as are the sizes of the errors in the later notes, though their warnings about the method hold for the layer too.", "The remaining notes are on the crystal's structure and ground state.", "r²SCAN+rVV10 puts Cu's and Ag's filled d levels too high, so such a compound's gap is typically 0.6 to 1.1 eV too narrow, and can close."], "caution": "Some of these results are doubtful; see the notes after them.", "values": {"exfoliation_energy_meV_per_Å2": 26.5, "exfoliation_energy_meV_per_atom": 25, "layer_band_gap_eV": 2.66, "layer_gap_is_direct": true, "layer_valence_top_at": "Γ", "layer_conduction_bottom_at": "Γ", "layer_band_gap_hse06_eV": 3.95, "layer_ionisation_energy_eV": 4.21, "layer_electron_affinity_eV": 1.55, "layer_magnetic_order": "none", "layer_thickness_between_outermost_nuclei_Å": 10.95, "layer_strain_when_freed_percent": {"least": -0.5, "greatest": 0.0}, "layer_spacing_in_the_crystal_Å": 10.4, "shortest_contact_between_layers_Å": 2.41}, "structure": {"free_layer": {"layer_group_in_its_standard_setting": "p2_1/b11", "cell": {"a": 6.207, "b": 8.353, "gamma": 90.0}, "columns": ["element", "x", "y", "height_Å"], "atoms": [["Ag", 0.2927, 0.0612, -0.376], ["Ag", 0.7927, 0.4388, -0.376], ["Ag", 0.2073, 0.5612, 0.376], ["Ag", 0.7073, 0.9388, 0.376], ["C", 0.4791, 0.4244, -4.924], ["C", 0.9791, 0.0756, -4.924], ["C", 0.3587, 0.514, -2.656], ["C", 0.8587, 0.986, -2.656], ["C", 0.1413, 0.014, 2.656], ["C", 0.6413, 0.486, 2.656], ["C", 0.0209, 0.9244, 4.924], ["C", 0.5209, 0.5756, 4.924], ["O", 0.3218, 0.9193, -2.539], ["O", 0.8218, 0.5807, -2.539], ["O", 0.441, 0.7521, -1.039], ["O", 0.941, 0.7479, -1.039], ["O", 0.059, 0.2521, 1.039], ["O", 0.559, 0.2479, 1.039], ["O", 0.1782, 0.4193, 2.539], ["O", 0.6782, 0.0807, 2.539], ["N", 0.4046, 0.4002, -3.573], ["N", 0.9046, 0.0998, -3.573], ["N", 0.3389, 0.6664, -3.086], ["N", 0.8389, 0.8336, -3.086], ["N", 0.3938, 0.2555, -3.008], ["N", 0.8938, 0.2445, -3.008], ["N", 0.3673, 0.7797, -2.192], ["N", 0.8673, 0.7203, -2.192], ["N", 0.3426, 0.2792, -1.776], ["N", 0.8426, 0.2208, -1.776], ["N", 0.3218, 0.4372, -1.501], ["N", 0.8218, 0.0628, -1.501], ["N", 0.1782, 0.9372, 1.501], ["N", 0.6782, 0.5628, 1.501], ["N", 0.1574, 0.7792, 1.776], ["N", 0.6574, 0.7208, 1.776], ["N", 0.1327, 0.2797, 2.192], ["N", 0.6327, 0.2203, 2.192], ["N", 0.1062, 0.7555, 3.008], ["N", 0.6062, 0.7445, 3.008], ["N", 0.1611, 0.1664, 3.086], ["N", 0.6611, 0.3336, 3.086], ["N", 0.0954, 0.9002, 3.573], ["N", 0.5954, 0.5998, 3.573], ["H", 0.3608, 0.4944, -5.475], ["H", 0.8608, 0.0056, -5.475], ["H", 0.0, 0.1931, -5.373], ["H", 0.5, 0.3069, -5.373], ["H", 0.1317, 0.0111, -4.89], ["H", 0.6317, 0.4889, -4.89], ["H", 0.3683, 0.5111, 4.89], ["H", 0.8683, 0.9889, 4.89], ["H", 0.0, 0.8069, 5.373], ["H", 0.5, 0.6931, 5.373], ["H", 0.1392, 0.9944, 5.475], ["H", 0.6392, 0.5056, 5.475]], "relaxed_in": "r²SCAN+rVV10"}, "bulk_crystal": {"cell": {"a": 10.647, "b": 8.397, "c": 6.208, "beta": 102.26}, "sites": [["Ag", "4e", 0.0357, 0.0558, 0.2248], ["C", "4e", 0.2555, 0.5065, 0.237], ["C", "4e", 0.483, 0.088, 0.7548], ["O", "4e", 0.0952, 0.737, 0.0712], ["O", "4e", 0.2358, 0.5891, 0.7356], ["N", "4e", 0.1437, 0.0701, 0.7264], ["N", "4e", 0.1731, 0.2271, 0.7401], ["N", "4e", 0.2045, 0.7304, 0.686], ["N", "4e", 0.2942, 0.2502, 0.7546], ["N", "4e", 0.2921, 0.6607, 0.2575], ["N", "4e", 0.3476, 0.1064, 0.7533], ["H", "4e", 0.4592, 0.65, 0.6044], ["H", "4e", 0.5058, 0.5382, 0.2641], ["H", "4e", 0.5035, 0.1373, 0.604]], "relaxed_in": "r²SCAN+rVV10", "starting_structure": "a measured one from the Crystallography Open Database"}}, "ground_state": {"method": "r²SCAN+rVV10", "program": "dft", "energy_above_hull_meV_per_atom": 533, "magnetic_order": "none"}, "notes_on_the_results": {"notes": ["The layer changes its shape when it's freed, with atoms moving by up to 1.3 Å.", "Where the edges lie is less sure than the gap, since other valleys may come close.", "In HSE06, by the DFT code, at the same positions and without spin–orbit coupling, the layer's gap is 3.95 eV, direct or nearly so. The crystal's gap in HSE06 is 3.79 eV."]}, "run_times": {"this_property": ["r²SCAN+rVV10 single point, 5 runs (56 atoms): from 11 s to 18 s (both of those: 36 k-points) on 16 vCPUs (AMD EPYC), summing to 69 s.", "r²SCAN+rVV10 relaxation in a fixed cell, 4 runs (56 atoms, 12 k-points, cell with vacuum): from 45 s (11 steps) to 95 s (23 steps) on 16 vCPUs (AMD EPYC), summing to 4.0 min.", "r²SCAN+rVV10 single point with band energies, 2 runs (56 atoms, 12 k-points, cell with vacuum): 19 s (bands at 10 k-points) and 52 s (bands at 36 k-points) on 16 vCPUs (AMD EPYC).", "HSE06 single point (56 atoms, 6 k-points, cell with vacuum): 31 s on 32 vCPUs (AMD EPYC).", "HSE06 single point with band energies (56 atoms, 24 k-points, bands at 1 k-point): 25 s on 32 vCPUs (AMD EPYC).", "Together these used 2.2 vCPU-hours."]}}